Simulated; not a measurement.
{"formula": "MnPtSn", "space_group": "F-43m", "property": "relaxed structure and ground state", "method": {"name": "B3LYP", "program": "dft", "in_general": "The crystal is relaxed with density functional theory in a plane-wave PAW code, using B3LYP, a hybrid functional that was fitted to molecules, with a fifth of exact exchange, with spin. DFT starts from a learned potential's guess (PET-MAD or PET-OMat) where that lies near the starting structure, and from the starting structure too where the guess goes far. A few collinear magnetic orders are tried wherever a moment survives, and the relaxation keeps the starting symmetry unless such an order lowers it. All this is at 0 K, for perfectly ordered crystals, without zero-point energy, spin–orbit coupling, a Hubbard U or long-range dispersion forces. Here r²SCAN relaxes each crystal first and searches its magnetic orders. B3LYP then relaxes it again on a coarser k-mesh, and its energy is corrected to the usual mesh by the change that r²SCAN shows between the two. In HSE06, where we tested it, that leaves an error of about 2 meV per atom in an insulator, and up to 20 in a metal. Where both functionals give a crystal no moments and a gap of over 0.15 eV, and r²SCAN shows that the coarser mesh displaces its structure, that is corrected in the same way.", "caveats": ["In a magnetic alloy or element, B3LYP has several states of the d orbitals, and one of lower symmetry may lie below this one. In our tests in HSE06 one did in four of eight such metals, by 0.04 to 0.21 eV per atom. Opposed spins can themselves lower the symmetry and reach such a state, so the difference between the two orders may be off by as much."]}, "notes": ["In a magnetic alloy or element, B3LYP has several states of the d orbitals, and one of lower symmetry may lie below this one. In our tests in HSE06 one did in four of eight such metals, by 0.04 to 0.21 eV per atom. Opposed spins can themselves lower the symmetry and reach such a state, so the difference between the two orders may be off by as much.", "B3LYP began from r²SCAN's result, and ran on a coarser k-mesh. Its energy is corrected to the usual mesh by the change that r²SCAN shows between the two, which in a metal leaves it uncertain by 5 to 20 meV per atom."], "structure": {"cell": {"a": 6.343}, "sites": [["Mn", "4a", 0, 0, 0], ["Pt", "4c", 0.25, 0.25, 0.25], ["Sn", "4b", 0.5, 0.5, 0.5]], "relaxed_in": "B3LYP", "starting_structure": "a measured one from the Crystallography Open Database", "before_relaxation": {"space_group": "F-43m", "cell": {"a": 6.263}, "sites": [["Mn", "4a", 0, 0, 0], ["Pt", "4c", 0.25, 0.25, 0.25], ["Sn", "4b", 0.5, 0.5, 0.5]]}}, "values": {"volume_Å3_per_atom": 21.27, "density_g_per_cm3": 9.6, "formation_energy_eV_per_atom": -0.62, "band_gap_eV": 0.0, "magnetic_order": "ferromagnetic", "net_spin_moment_μB_per_formula_unit": 4.43, "largest_atomic_spin_moment_μB": 4.35}, "measured": ["Measured at an unlisted temperature: a = 6.263 Å (Masumoto and Watanabe, Transactions of the Japan Institute of Metals, 1973; COD 1522488). The relaxed volume is 3.9% larger."], "notes_on_the_results": {"notes": ["Relaxed MnPtSn: space group F-43m, 3 atoms in the primitive cell, 21.27 Å³ per atom, 9.60 g/cm³", "Neighbours: Mn has 4 Pt at 2.75 Å and 6 Sn at 3.17 Å. Pt has 4 Mn at 2.75 Å and 4 Sn at 2.75 Å. Sn has 4 Pt at 2.75 Å and 6 Mn at 3.17 Å.", "Formation energy: −0.620 eV per atom, from antiferromagnetic δ-Mn (space group Im-3m, not its usual form), fcc Pt (space group Fm-3m, ferromagnetic in the lowest state that our search found in B3LYP, unlike the real metal) and grey Sn (space group Fd-3m).", "Magnetism: ferromagnetic, with a net moment of 4.43 μB per formula unit (μ₀M = 0.810 T). The moments within atomic spheres, whose radii are about 0.4 of each atom's shortest bond and so grow with it, are Mn 4.35, Pt 0.09, Sn −0.05 μB. r²SCAN searched the magnetic orders from five collinear starts, and its best with opposed spins was then relaxed in B3LYP too. In B3LYP that lies 12.3 meV per Mn above parallel spins, give or take 60 on these k-meshes, which is too little to rank them. In r²SCAN itself, the best order with opposed spins lies 8.2 meV per Mn above parallel spins.", "r²SCAN had relaxed the crystal to 19.92 Å³ per atom.", "Band gap (B3LYP): none, so it is a metal."]}, "run_times": {"this_calculation": ["r²SCAN single point, 9 runs (spin-polarised): from 7 s (3 atoms, 6×6×6 k-mesh) to 24 s (12 atoms, 128 k-points, light settings) on 4 vCPUs (Intel Xeon), summing to 2.2 min.", "r²SCAN single point, 3 runs (spin-polarised): from 10 s (12 atoms, 432 k-points) to 37 s (12 atoms, 1,024 k-points) on 16 vCPUs, summing to 64 s.", "r²SCAN relaxation (3 atoms, 9×9×9 k-mesh, spin-polarised, 4 steps): 18 s on 4 vCPUs (Intel Xeon).", "r²SCAN relaxation, 4 runs (spin-polarised): from 6 s (3 atoms, 15×15×15 k-mesh, 4 steps) to 17 s (12 atoms, 196 k-points, 4 steps) on 16 vCPUs, summing to 47 s.", "B3LYP single point, 2 runs (3 atoms, 8×8×8 k-mesh, spin-polarised): 66 s to 2.1 min each on 16 vCPUs.", "B3LYP single point, 2 runs (12 atoms, 128 k-points, spin-polarised): 6.0 to 7.8 min each on 32 vCPUs (Intel Xeon).", "B3LYP relaxation (12 atoms, 128 k-points, spin-polarised, 5 steps): 24 min on 32 vCPUs (Intel Xeon).", "B3LYP relaxation (3 atoms, 8×8×8 k-mesh, spin-polarised, 5 steps): 4.8 min on 16 vCPUs (Intel Xeon).", "Together these used 23 vCPU-hours."]}}